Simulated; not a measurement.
{"fragment": "(CH3)3CNH2", "formula": "C4H11N", "covered_by": "dmpd*, 2 in the cell, or 1.3 a nm²", "abbreviations": {"dmpd": "2,4-dimethylpentadienyl, C7H11"}, "face": "Ru(0001)", "about": "Part of a network of reactions for the thermal atomic layer deposition of Ru on itself. The slab was cut from the crystal at rev-vdW-DF2's lattice (a = 2.711, c = 4.276 Å), and is 6.4 Å thick, with its lowest 50% of atoms held. In rev-vdW-DF2's tests of this slab with Cl, CO and an adatom, a finer k-mesh than the energies' moved an energy of adsorption by up to 0.01 eV (0.5%), a wider cell (where the site was the same) by 0.01 eV (0.6%), and more held layers by 0.07 eV (3.3%), where the percentages are of those energies' mean size.", "method": "Plane-wave PAW DFT in our DFT code. rev-vdW-DF2 made the structures and vibrations, from starts that learned potentials proposed, and r²SCAN+rVV10, optB88-vdW and RPBE are single points on those structures. optB88-vdW is close kin to rev-vdW-DF2, so their agreement shows little. RPBE has no dispersion, so it binds large fragments too weakly, to the slab and to each other. A star marks what is adsorbed. Energies are electronic, with no zero-point energy unless they say so. PET-MAD ran with D3 dispersion. The slab is Ru100, with its lowest 50 atoms held, in a cell of 1.59 nm² by 25 Å, with a dipole correction. Its k-mesh is 2×2 shifted for structures and 3×3 shifted for energies, which are extrapolated from a Gaussian smearing of 0.2 eV. Each energy had a search for lower electronic states. rev-vdW-DF2's also tested for a magnet, and the other methods have spin only where it found one. In a bond or a structure the slab's atoms are marked (s) and the layer's (l), and z is from the slab's highest atom under the layer alone. Atoms count as bonded within 1.22 times the sum of their covalent radii plus 0.1 Å, and hollows of different stacking aren't told apart. Wavenumbers are with the slab held still, so by the reduced mass the stretch of a bond to one of its atoms is too low, by up to about half where that atom is much the lighter. The layer is held still too, so the stretch of a heavy atom's bond to one of its light atoms can be several times too low. The layer's copies are spectators, and whatever the equation names is added to them. Every structure has that same count, which stay whole on the slab but are arranged anew, and its energy is taken against the layer alone, as its own search arranged it, which needn't be the lowest way. What is added can squeeze the spectators into the rest of a small cell, which can cost more than on a wide face at this coverage. Only a metal atom that is added, bare or in a complex, may bond to spectators, and not if one of its ligands is their like. Any other bond to one counts as another species, and so as another step. Whether such a layer would form, or last at a process's temperature, isn't tested here.", "the_layer_alone_in_rev-vdW-DF2": {"copies_by_their_bonds": {"C to 1 Ru (×3); C to 3 Ru (×2); H to 1 Ru": 2}}, "known_errors": ["Against 9 binding energies of H, O and small molecules on Ru, Rh and Ir, derived from measurements, the mean absolute error was 0.33 eV (29% of the mean size) in rev-vdW-DF2, 0.49 (43%) in r²SCAN+rVV10, 0.33 (29%) in optB88-vdW and 0.29 (25%) in RPBE. In rev-vdW-DF2, all of them were too strong. RPBE's error is mostly that of NH₃ and two alkanes, which it binds too weakly or not at all. In rev-vdW-DF2, 7 differences between them of over 0.2 eV (0.61 on average) were 25% off, and 100% had the right sign. So rev-vdW-DF2 missed our pass mark (0.2 eV and 25%, with differences under 50% off and 85% right in sign). Trends between faces are barely tested. No measured case had a halogen, a precursor or a large ligand, or was on Mo or a compound.", "That check is of clean faces. Among spectators only two values were checked, water's binding among O on Ru and CO's barrier to burning among O on Rh (with 0.44 of a layer, against the measured 0.5), and the mean absolute error was 0.18 eV (20% of the mean size) in rev-vdW-DF2, 0.33 (37%) in r²SCAN+rVV10, 0.18 (21%) in optB88-vdW and 0.27 (30%) in RPBE. These are too few for a pass.", "A lower arrangement may exist. A fragment that is no step's reactant has seldom had such a start.", "Of 161 random states and tops on covered faces, a search twice as long from another seed found one lower by over 0.1 eV for 29 (18%), by 1.12 eV at most, and only a higher one for 25. It found one for 1 of the 2 that had none.", "In 14 random cases with no spin in the narrower cells, VASP's r²SCAN+rVV10 gave the saddles' heights over their two ends within 0.008 eV of this program's on average (1.0% of their mean size), and 0.04 eV at worst."], "search": "The learned potential PET-MAD relaxed 73 starts, and then 32 changes to the lowest. Another learned potential relaxed the lowest again. DFT relaxed 4 of the proposed structures.", "reaction": "(CH3)3CNH2(g) → (CH3)3CNH2*", "its_energy_eV": {"covered": {"rev-vdW-DF2": -1.23, "r²SCAN+rVV10": -1.39, "optB88-vdW": -1.35, "RPBE": -0.05, "range": "1.34 eV, 133% of their mean size (0.16 eV without RPBE)", "signs": "agree"}, "clean": {"rev-vdW-DF2": -1.44, "r²SCAN+rVV10": -1.65, "optB88-vdW": -1.48, "RPBE": -0.3}}, "rise_from_the_clean_face_eV": {"rev-vdW-DF2": 0.2, "r²SCAN+rVV10": 0.26, "optB88-vdW": 0.13, "RPBE": 0.26, "range": "0.13 eV, 61% of their mean size (0.13 eV without RPBE)", "signs": "agree"}, "in_rev-vdW-DF2": {"bonded": "N to 1 Ru", "bonded_on_the_clean_face": "N to 1 Ru", "bonds_to_the_slab_Å": {"N14–Ru(s)": [2.25]}, "own_bonds_Å": {"C1–C5": 1.52, "C5–C6": 1.54, "C5–C10": 1.52, "C5–N14": 1.5}, "bader_charge_e": 0.06, "bader_charges_e": {"C1": 0.01, "C5": 0.32, "C6": 0.02, "C10": 0.01, "N14": -0.96}, "work_function_eV": {"the_layer_alone": 3.85, "with_it": 3.4}, "wavenumbers_cm-1": "45 47 61 98 125 186 231 275 286 322 355 395 429 514 565 732 858 903 916 923 979 985 1050 1097 1170 1227 1296 1340 1344 1371 1396 1408 1413 1429 1444 1451 1546 2852 2856 2928 2954 2961 2991 2998 3001 3009 3257 3330", "to_the_nearest_spectators_Å": ["H16–H(l) 2.49", "H13–H(l) 3.14"], "structure_Å": "C1 0.00 0.00 3.23; H2 -0.07 -0.62 2.31; H3 -0.14 -0.67 4.09; H4 -0.83 0.72 3.20; C5 1.35 0.70 3.32; C6 1.44 1.50 4.63; H7 0.63 2.24 4.69; H8 1.36 0.83 5.50; H9 2.41 2.03 4.70; C10 2.49 -0.30 3.24; H11 3.48 0.19 3.24; H12 2.45 -1.00 4.09; H13 2.42 -0.90 2.31; N14 1.47 1.68 2.19; H15 0.74 2.40 2.29; H16 2.37 2.18 2.29; Ru(s) 1.44 1.49 -0.05; H(l) 2.81 4.63 2.15; H(l) 3.45 -3.84 2.74"}, "notes": ["Some of the clean face's values are from a cell of another width."], "run_times": ["a search for a fragment's layers with the learned potential PET-MAD (244 atoms): 5,777 s on 16 vCPUs (AMD EPYC).", "anneals by molecular dynamics, and relaxations with a learned potential, and not DFT (136 atoms): 109 s on one shared H100.", "relaxations with a learned potential, and not DFT, 2 runs (136 to 152 atoms): 1 s each on one shared H100.", "rev-vdW-DF2 relaxation of a slab in our DFT code, 8 runs (136 to 152 atoms): 282 to 1,847 s each on 16 vCPUs (AMD EPYC, Intel Xeon).", "rev-vdW-DF2 single point on a slab in our DFT code, with a search for lower electronic states, 4 runs (136 to 152 atoms): 92 to 2,666 s each on 16 vCPUs (AMD EPYC, Intel Xeon).", "a search for a fragment's poses with the learned potential PET-MAD (116 atoms): 797 s on 16 vCPUs (AMD EPYC).", "a search for a fragment's poses among spectators with the learned potential PET-MAD (152 atoms): 572 s on 16 vCPUs (Intel Xeon).", "r²SCAN+rVV10 single point on a slab in our DFT code, with a search for lower electronic states, 2 runs (136 to 152 atoms): 410 to 489 s each on 16 vCPUs (AMD EPYC).", "optB88-vdW single point on a slab in our DFT code, with a search for lower electronic states, 2 runs (136 to 152 atoms): 145 to 164 s each on 16 vCPUs (AMD EPYC, Intel Xeon).", "RPBE single point on a slab in our DFT code, with a search for lower electronic states, 2 runs (136 to 152 atoms): 117 to 136 s each on 16 vCPUs (AMD EPYC, Intel Xeon).", "rev-vdW-DF2 force constants of an adsorbate by finite differences in our DFT code, 3 runs (152 atoms): 1,281 to 1,682 s each on 16 vCPUs (AMD EPYC, Intel Xeon)."]}